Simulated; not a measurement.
{"formula": "PrRh3B", "space_group": "Pm-3m", "property": "surface energy and work function", "of": {"face": "(1 1 0)", "terminations": ["PrRhB, with 2 Rh at 1.50 Å beneath it as cut", "2 Rh, with PrRhB at 1.50 Å beneath it as cut"]}, "method": {"name": "r²SCAN on a slab", "program": "our DFT code", "known_error": "In our r²SCAN tests on four faces of Fe and Ni, work functions were 0.25 to 1.0 eV too low, and Fe's mean surface energy matched measurement; other magnets' are untested."}, "notes": ["The slab was started in the crystal's magnetic order, and no other was tried at the face.", "The surface stress is rough: in our test on one face of a metal, it went from 0.8 to 1.9 N/m with the mesh and the thickness.", "The cut breaks 23.5 Pr–Rh (3.00 Å), 23.5 Rh–Rh (3.00 Å) and 7.8 Rh–B (2.12 Å) bonds per nm², for the two new faces together.", "The slab's two sides differ, so its energy and stress are their means, and any pair of numbers is in the order of the terminations.", "The slab is bare and stoichiometric. A learned potential (PET-OMat) chose its cut and starting positions, from which r²SCAN relaxed it, with its middle held. A reconstruction may have been missed, and no other thickness was tried.", "The remaining notes are on the crystal's structure and ground state.", "Pr is calculated as trivalent, with its 4f electrons held in the core, so their moment and levels are left out. Its PAW file is pslibrary's, regenerated with an added f projector that was set by agreement with VASP."], "caution": "The crystal's structure or ground state is in some doubt; see the notes after the results.", "values": {"mean_surface_energy_J_per_m2": 2.06, "work_function_eV": [2.97, 4.02], "mean_tensile_surface_stress_averaged_over_directions_N_per_m": 1.3, "outer_atoms_move_out_from_slab_middle_A": [{"Pr": -0.01, "Rh": -0.23, "B": -0.05}, {"Rh": -0.17}]}, "structure": {"cell": {"a": 4.246}, "sites": [["Pr", "1a", 0, 0, 0], ["Rh", "3c", 0, 0.5, 0.5], ["B", "1b", 0.5, 0.5, 0.5]], "relaxed_in": "r²SCAN", "starting_structure": "a measured one from the Crystallography Open Database", "slab": {"atoms": 20, "thickness_A": 12.0, "surface_cell": {"a": 4.25, "b": 6.01, "gamma": 90.0}}}, "ground_state": {"method": "r²SCAN", "program": "our DFT code", "energy_above_hull_meV_per_atom": 0, "magnetic_order_without_4f_moments": "ferromagnetic", "kind_of_order_is_decided_in_this_method": false}, "notes_on_the_results": {"notes": ["Another cut of this face gives 1.98 J/m².", "The remaining notes are on the crystal's structure and ground state.", "The magnetic order is undecided, since the lowest states are too close to rank with confidence. DFT often gives a metal weak moments, outside its 4f shells, that the real one lacks, so this one's may not be real. In the real crystal, ordered 4f spins can induce such weak moments, and set their order."]}, "run_times": {"this_property": ["The learned potential PET-OMat, first guess at the structure, which DFT may not use (5 atoms): 7 s on 4 vCPUs (AMD EPYC).", "The learned potential PET-OMat, screening and relaxations of candidate slabs, 3 runs (at most 96 atoms): from 24 s (1 face) to 92 s (7 faces) on 16 vCPUs, summing to 2.4 min.", "Our DFT code, r²SCAN relaxation in a fixed cell, 3 runs (spin-polarised, cell with vacuum, 5 steps): from 29 s (25 atoms, 36 k-points) to 2.5 min (40 atoms, 30 k-points) on 16 vCPUs (AMD EPYC), summing to 4.7 min.", "Our DFT code, r²SCAN relaxation in a fixed cell (50 atoms, 24 k-points, spin-polarised, cell with vacuum, 5 steps): 8 s on one H100 GPU.", "Our DFT code, r²SCAN single point, 6 runs: from 23 s (10 atoms, 1,386 k-points) to 2.1 min (50 atoms, 54 k-points, spin-polarised, cell with vacuum) on 16 vCPUs, summing to 5.2 min.", "Our DFT code, r²SCAN single point, 2 runs (5 atoms, spin-polarised): 24 s (2,704 k-points) and 32 s (2,187 k-points) on 4 vCPUs (Intel Xeon).", "Our DFT code, r²SCAN relaxation in a fixed cell, 2 runs (spin-polarised, cell with vacuum): 40 s (15 atoms, 81 k-points, 5 steps) and 72 s (20 atoms, 54 k-points, 6 steps) on 16 vCPUs (Intel Xeon).", "Our DFT code, r²SCAN single point, 2 runs (spin-polarised, cell with vacuum): 27 s (15 atoms, 169 k-points) and 65 s (20 atoms, 117 k-points) on 16 vCPUs (Intel Xeon).", "Our DFT code, r²SCAN single point (5 atoms, 2,574 k-points, spin-polarised): 1.9 min on 4 vCPUs (Intel Xeon).", "Together these used 4.4 vCPU-hours and 8 s of an H100.", "These runs were for 5 cuts of its faces together."]}}